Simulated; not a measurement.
{"formula": "LiCo(SO4)F", "space_group": "P-1", "property": "phonon spectrum", "method": {"name": "harmonic phonons by finite displacements in r²SCAN+U", "program": "The DFT code for the forces and phonopy 4.13 for the interpolation, with our own scripts for the force constants and sums", "known_error": "In our tests of r²SCAN on magnetic insulators, mostly with a U, the highest optical frequency at Γ, without any longitudinal shift, was typically 1% from the measured one and at worst 35% (17 crystals), and the entropy, which lacks the spins' part, up to 22% too low (4)."}, "notes": ["The force constants are from frozen waves at 12 distinct wavevectors, on a superlattice that is at least 13 Å across.", "The LO–TO splitting is from Born charges and ε∞ found by perturbation theory with PBEsol+U, on the crystal as relaxed in PBEsol+U, with a U of 3.32 eV on Co, so the longitudinal modes and the highest frequency are less sure than the rest.", "The optical frequencies at Γ are without the shift of the longitudinal modes.", "The sums over the modes are given whether or not the crystal survives to each temperature, and leave out anharmonicity, thermal expansion and the spins' part.", "An instability between the calculated wavevectors could be missed, as could a weak one to a uniform strain.", "The Debye temperature is that of a Debye spectrum with the same mean frequency, and can lie far from the usual one, which rests on the sound waves.", "The dispersion's lines are in the reciprocal axes of the conventional cell, and run from Γ up to the wave that doubles the primitive cell. A point with * is interpolated, which is least sure for the lowest branches, and can make a real mode imaginary. At ζ = 0 the longitudinal modes have their shift for that direction.", "Wavevectors q are in the reciprocal axes of the conventional cell.", "The remaining notes are on the crystal's structure and ground state.", "In our tests on oxides, the gap in r²SCAN with a U missed measured ones by 0.5 eV on average, and was about as often too wide as too narrow.", "r²SCAN+U can choose the wrong magnetic order, or give one to a crystal that really has none."], "values": {"has_imaginary_modes": false, "highest_frequency_cm-1": 1237, "optical_frequencies_at_gamma_cm-1": [86, 99, 133, 134, 160, 166, 174, 187, 195, 206, 208, 214, 224, 233, 242, 261, 261, 285, 286, 301, 336, 357, 381, 424, 446, 452, 463, 471, 491, 520, 526, 612, 615, 617, 634, 640, 644, 991, 993, 1047, 1077, 1098, 1098, 1145, 1175], "highest_longitudinal_frequency_at_gamma_cm-1": 1237, "frequencies_at_zone_boundary_cm-1": {"q = (0, 0, 1/2)": [57, 74, 78, 95, 105, 105, 136, 140, 154, 166, 181, 193, 201, 211, 224, 227, 238, 254, 263, 267, 296, 313, 315, 330, 363, 368, 447, 448, 467, 469, 473, 492, 523, 526, 611, 617, 628, 636, 638, 647, 992, 995, 1045, 1083, 1105, 1108, 1187, 1202], "q = (0, 1/2, 0)": [62, 68, 99, 106, 124, 138, 141, 151, 165, 177, 182, 185, 196, 201, 212, 241, 244, 250, 257, 262, 272, 301, 304, 348, 356, 389, 425, 442, 447, 460, 479, 499, 534, 539, 606, 623, 624, 635, 637, 649, 990, 991, 1070, 1090, 1093, 1145, 1160, 1187], "q = (1/2, 0, 1/2)": [62, 85, 104, 114, 118, 141, 143, 153, 163, 165, 180, 187, 196, 198, 220, 228, 243, 247, 253, 253, 302, 304, 313, 345, 359, 360, 427, 446, 463, 469, 486, 492, 533, 538, 609, 616, 619, 630, 652, 652, 990, 996, 1059, 1071, 1095, 1117, 1175, 1215], "q = (0, 1/2, 1/2)": [69, 88, 110, 121, 128, 131, 145, 153, 154, 162, 168, 173, 194, 201, 211, 230, 250, 253, 253, 274, 292, 309, 313, 321, 359, 377, 440, 447, 450, 452, 484, 495, 528, 560, 613, 619, 623, 632, 635, 648, 990, 992, 1073, 1084, 1086, 1137, 1167, 1185], "q = (1/2, 0, 0)": [74, 79, 104, 106, 126, 126, 147, 153, 158, 176, 187, 187, 202, 205, 219, 219, 242, 246, 261, 270, 275, 276, 304, 346, 364, 384, 424, 446, 457, 465, 478, 496, 531, 533, 608, 621, 624, 626, 651, 652, 992, 995, 1057, 1073, 1103, 1115, 1161, 1237], "q = (1/2, 1/2, 1/2)": [82, 89, 99, 129, 134, 137, 154, 155, 165, 173, 176, 177, 190, 195, 228, 229, 244, 250, 259, 272, 282, 286, 328, 329, 353, 379, 431, 446, 453, 457, 478, 490, 533, 539, 608, 621, 625, 626, 646, 649, 991, 992, 1068, 1100, 1105, 1124, 1164, 1199], "q = (1/2, 1/2, 0)": [90, 108, 113, 114, 133, 136, 139, 150, 164, 173, 187, 191, 200, 205, 213, 222, 238, 250, 263, 266, 273, 279, 309, 345, 351, 389, 421, 448, 453, 463, 484, 486, 528, 534, 612, 616, 624, 631, 648, 649, 988, 994, 1084, 1088, 1096, 1122, 1175, 1200]}, "dispersion_cm-1": {"(ζ, 0, 0)": {"ζ = 0": [0, 0, 0, 86, 99, 133, 134, 160, 166, 175, 194, 195, 206, 208, 218, 224, 233, 243, 261, 267, 286, 290, 301, 357, 373, 388, 424, 446, 459, 463, 471, 491, 520, 545, 613, 617, 623, 634, 644, 647, 993, 994, 1047, 1078, 1097, 1099, 1175, 1235], "ζ = 1/4*": [46, 54, 94, 98, 112, 125, 141, 150, 163, 174, 188, 194, 200, 207, 217, 223, 241, 247, 264, 265, 270, 287, 306, 354, 375, 378, 424, 448, 455, 465, 477, 492, 525, 540, 609, 617, 621, 634, 649, 650, 993, 994, 1050, 1078, 1095, 1114, 1167, 1237], "ζ = 1/2": [74, 79, 104, 106, 126, 126, 147, 153, 158, 176, 187, 187, 202, 205, 219, 219, 242, 246, 261, 270, 275, 276, 304, 346, 364, 384, 424, 446, 457, 465, 478, 496, 531, 533, 608, 621, 624, 626, 651, 652, 992, 995, 1057, 1073, 1103, 1115, 1161, 1237]}, "(0, ζ, 0)": {"ζ = 0": [0, 0, 0, 86, 101, 133, 136, 160, 166, 175, 195, 201, 206, 212, 223, 224, 233, 250, 261, 272, 285, 298, 301, 346, 357, 390, 424, 446, 453, 463, 471, 494, 520, 545, 612, 617, 624, 634, 640, 644, 993, 993, 1047, 1096, 1097, 1132, 1175, 1187], "ζ = 1/4*": [42, 49, 95, 101, 112, 124, 136, 148, 157, 173, 184, 196, 204, 206, 215, 236, 245, 250, 259, 266, 284, 293, 303, 344, 362, 388, 425, 443, 452, 460, 475, 496, 526, 543, 609, 621, 623, 635, 637, 647, 991, 992, 1058, 1093, 1095, 1140, 1166, 1188], "ζ = 1/2": [62, 68, 99, 106, 124, 138, 141, 151, 165, 177, 182, 185, 196, 201, 212, 241, 244, 250, 257, 262, 272, 301, 304, 348, 356, 389, 425, 442, 447, 460, 479, 499, 534, 539, 606, 623, 624, 635, 637, 649, 990, 991, 1070, 1090, 1093, 1145, 1160, 1187]}, "(0, 0, ζ)": {"ζ = 0": [0, 0, 0, 86, 102, 133, 134, 163, 166, 174, 189, 195, 206, 213, 224, 224, 233, 242, 261, 270, 286, 301, 323, 337, 357, 381, 424, 446, 461, 471, 486, 494, 520, 531, 613, 617, 629, 634, 640, 644, 993, 993, 1047, 1082, 1097, 1117, 1175, 1205], "ζ = 1/4*": [35, 47, 64, 84, 97, 127, 143, 148, 156, 170, 185, 197, 202, 215, 224, 226, 233, 245, 267, 269, 287, 306, 326, 329, 360, 374, 436, 446, 461, 471, 482, 492, 521, 529, 612, 617, 628, 635, 639, 646, 992, 994, 1046, 1082, 1100, 1114, 1180, 1204], "ζ = 1/2": [57, 74, 78, 95, 105, 105, 136, 140, 154, 166, 181, 193, 201, 211, 224, 227, 238, 254, 263, 267, 296, 313, 315, 330, 363, 368, 447, 448, 467, 469, 473, 492, 523, 526, 611, 617, 628, 636, 638, 647, 992, 995, 1045, 1083, 1105, 1108, 1187, 1202]}}, "density_of_states": {"bin_width_cm-1": 100, "percent_of_modes": [6, 21, 18, 9, 12, 4, 12, 0, 0, 4, 5, 6, 1]}, "mean_frequency_cm-1": 453, "mean_frequency_by_element_cm-1": {"Li": 364, "Co": 206, "S": 688, "O": 516, "F": 306}, "debye_temperature_of_the_mean_frequency_K": 870, "widest_gap_cm-1": 333, "branch_groups": [{"branches": 26, "range_cm-1": [0, 403], "kinetic_energy_percent": {"O": 39, "Co": 22, "F": 16, "Li": 16}}, {"branches": 8, "range_cm-1": [421, 574], "kinetic_energy_percent": {"O": 50, "F": 23, "Li": 22}}, {"branches": 6, "range_cm-1": [606, 655], "kinetic_energy_percent": {"O": 76, "S": 20}}, {"branches": 2, "range_cm-1": [988, 996], "kinetic_energy_percent": {"O": 97}}, {"branches": 6, "range_cm-1": [1045, 1237], "kinetic_energy_percent": {"O": 56, "S": 43}}], "zero_point_energy_meV_per_atom": 84.3, "vibrational_free_energy_meV_per_atom": {"50 K": 84, "100 K": 83, "200 K": 75, "298 K": 60, "600 K": -19, "1000 K": -175}, "vibrational_entropy_J_per_K_mol_atoms": {"50 K": 1.1, "100 K": 4.3, "200 K": 11.5, "298 K": 17.6, "600 K": 31.5, "1000 K": 43.2}, "isochoric_heat_capacity_J_per_K_mol_atoms": {"50 K": 2.6, "100 K": 7.3, "200 K": 13.6, "298 K": 17.1, "600 K": 21.9, "1000 K": 23.7}, "isochoric_specific_heat_at_298_K_J_per_g_K": 0.758, "mean_on_site_force_constant_N_per_m": {"Li": 62, "Co": 190, "S": 1232, "O": 365, "F": 126}, "rms_displacement_along_one_axis_at_298_K_Å": {"Li": 0.132, "Co": 0.086, "S": 0.08, "O": 0.107, "F": 0.102}, "rms_displacement_along_one_axis_at_0_K_Å": {"Li": 0.09, "Co": 0.043, "S": 0.042, "O": 0.061, "F": 0.061}, "rms_displacement_by_axis_at_298_K_Å": {"Li": {"a": 0.11, "b": 0.122, "c": 0.153}, "Co": {"a": 0.085, "b": 0.087, "c": 0.081}, "S": {"a": 0.073, "b": 0.081, "c": 0.088}, "O": {"a": 0.097, "b": 0.109, "c": 0.114}, "F": {"a": 0.107, "b": 0.104, "c": 0.084}}}, "structure": {"cell": {"a": 5.163, "b": 5.433, "c": 7.217, "alpha": 106.47, "beta": 108.25, "gamma": 99.05}, "sites": [["Li", "2i", 0.281, 0.6485, 0.3049], ["Co", "1a", 0, 0, 0], ["Co", "1b", 0, 0, 0.5], ["S", "2i", 0.3231, 0.6441, 0.7525], ["O", "2i", 0.088, 0.646, 0.8292], ["O", "2i", 0.2861, 0.7824, 0.5995], ["O", "2i", 0.3208, 0.3643, 0.6456], ["O", "2i", 0.4027, 0.2314, 0.0729], ["F", "2i", 0.1296, 0.918, 0.2604]], "relaxed_in": "r²SCAN+U (U = 2.3 eV on Co)", "starting_structure": "a calculated one from the Materials Project"}, "ground_state": {"method": "r²SCAN+U", "program": "dft", "energy_above_hull_meV_per_atom": 6, "magnetic_order": "antiferromagnetic"}, "notes_on_the_results": {"notes": ["The zone's boundary is listed only where a wave doubles the cell. The softest mode there has 53% of its kinetic energy on O, 20% on Co and 16% on S. O moves furthest.", "The forces are those of its calculated antiferromagnetic order at 0 K."]}, "run_times": {"this_property": ["r²SCAN+U single point, 329 runs (spin-polarised): from 28 s (32 atoms, 4×4×4 k-mesh) to 5.7 min (64 atoms, 32 k-points) on 16 vCPUs, summing to 13 h.", "PBEsol+U single point, 3 runs (32 atoms, spin-polarised): from 16 s (36 k-points) to 37 s (120 k-points) on 16 vCPUs (AMD EPYC), summing to 72 s.", "PBEsol+U search for the lowest filling of the orbitals (32 atoms, 8 k-points, spin-polarised, light settings): 88 s on 4 vCPUs (AMD EPYC).", "PBEsol+U relaxation (32 atoms, 36 k-points, spin-polarised, 6 steps): 30 s on 16 vCPUs (AMD EPYC).", "PBEsol+U single point with band energies, 3 runs (32 atoms, 120 k-points, spin-polarised): from 27 s (bands at 15 k-points) to 63 s (bands at 131 k-points) on 16 vCPUs (AMD EPYC), summing to 2.3 min.", "PBEsol+U DFPT permittivity and Born charges with their ground state (32 atoms, 36 k-points, further k-points of its own for the field's response, spin-polarised): 4.7 min on 16 vCPUs (AMD EPYC).", "phonopy, phonon spectrum and thermal properties from given force constants (16 atoms): 8 s on 4 vCPUs (AMD EPYC).", "phonopy, phonon density of states from given force constants (16 atoms): 4 s on 4 vCPUs (AMD EPYC).", "phonopy, phonon dispersion from given force constants (16 atoms): 2 s on 4 vCPUs (AMD EPYC).", "Together these used 206 vCPU-hours."]}}